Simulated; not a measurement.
{"formula": "Cu2CdGeSe2S2", "space_group": "Fmm2", "property": "large polarons", "method": {"name": "r²SCAN, by Fröhlich's model and Feynman's solution of it, from the band masses, the Born charges and the vibrations at Γ", "program": "dft", "known_error": "In our tests on six simple semiconductors and halides, the electrons' coupling lay within 20% of the value that follows from measurements in five (listed by Devreese, arXiv:cond-mat/0004497) and was half of it in CuCl (whose measured phonon we took from memory), and holes, edges of d or f bands and compounds of Pb, Bi or Po weren't tested."}, "notes": ["Spin–orbit coupling is left out. Where an edge is made of the levels of Se, other than s levels, it can change that carrier's mass severalfold, and the other values change with the mass.", "Masses are in electron masses, at the polar phonons' energy from each band edge, and α is the Fröhlich coupling. The model leaves out short-range forces, which can trap a carrier whatever its α.", "The remaining notes are on the crystal's structure and ground state.", "r²SCAN puts Cu's and Ag's filled d levels too high, so such a compound's gap is typically 0.6 to 1.1 eV too narrow, and can close."], "caution": "Some of these results are doubtful; see the notes after them.", "structure": {"cell": {"a": 7.944, "b": 7.976, "c": 10.792}, "sites": [["Cu", "8b", 0.25, 0.25, 0], ["Cd", "4a", 0, 0, 0.228], ["Ge", "4a", 0, 0, 0.7329], ["Se", "8c", 0, 0.2324, 0.8714], ["S", "8d", 0.2248, 0, 0.6024]], "relaxed_in": "r²SCAN", "starting_structure": "a calculated one from the Open Quantum Materials Database"}, "values": {"electron_frohlich_coupling": 0.175, "electron_polaron_binding_meV": 4.7, "electron_polaron_mass_m_e": 0.11, "hole_frohlich_coupling": 0.507, "hole_polaron_binding_meV": 14, "hole_polaron_mass_m_e": 0.93, "mean_longitudinal_polar_phonon_meV": 27}, "ground_state": {"method": "r²SCAN", "program": "dft", "energy_above_hull_meV_per_atom": 16, "magnetic_order": "none"}, "notes_on_the_results": {"notes": ["ε∞ is 9.60 and ε₀ is 12.4, and 1/ε∞ − 1/ε₀, as a mean over directions, is 0.0237. The longitudinal polar modes that screen most lie between 13 and 44 meV. One mean stands for them only roughly.", "Electrons, at Γ: the conductivity mass is 0.10, and α uses ⟨√m⟩² = 0.10. Summed over the polar modes, α is 0.17, and with a mean phonon of 27 meV the length √(ħ/2mω) is 37.6 Å. The polaron is bound by 4.7 meV, and its mass is 0.11.", "Holes, at Γ: the conductivity mass is 0.84, and α uses ⟨√m⟩² = 0.86, over 2 bands. Summed over the polar modes, α is 0.51, and with a mean phonon of 27 meV the length √(ħ/2mω) is 12.9 Å. The polaron is bound by 13.6 meV, and its mass is 0.93. With the band's anisotropy, the coupling adds to the polaron's mass, to first order, as α = 0.64 would in a round band. By direction and band, the masses run from about 0.25 to 3.9 or more, so one mass stands for them only roughly.", "Each band within 0.12 eV of an edge is calculated out to 0.4 Å⁻¹ from it, and interpolated smoothly between the calculated directions. The conductivity mass is from the carriers' mean squared speed in those bands, by Boltzmann's weights. Their kT is set to two fifths of the phonons' energy, so that a parabolic band's current would be carried at that energy.", "For the coupling and the range of masses, a band is taken as a parabola in each direction, which understates α and the polaron's mass where it flattens further out. Where it doesn't reach the phonons' energy, the parabola is fitted where it comes nearest to that, and is rough. In the coupling, a split-off band counts by its Boltzmann factor at 300 K, or is left out if it's over 0.04 eV away and flat in some direction. A polaron's mass is the conductivity mass times the factor that Feynman's whole solution gives for the ellipsoid that best fits its band.", "With so narrow a calculated gap, ε∞ and a light band's mass can be far off, and the polarons' values with them."]}, "run_times": {"this_property": ["r²SCAN DFPT Γ-point phonons, permittivity and Born charges with their ground state (8 atoms, 245 k-points, further k-points of its own for the field's response): 1.8 min on 16 vCPUs (AMD EPYC).", "r²SCAN single point with band energies (8 atoms, 128 k-points, bands at 56 k-points): 18 s on 4 vCPUs (AMD EPYC).", "Together these used 30 vCPU-minutes."]}}